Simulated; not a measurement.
{"material": "amorphous Ta₀.₉Si₀.₁O₂.₄₅ on SiGe", "family": "amorphous insulators on silicon, germanium and other cubic channels", "design": {"channel": "SiGe", "host": "Ta", "guest": "Si", "share": 0.1, "nitrogen": 0}, "what": "one periodic stack of amorphous Ta₀.₉Si₀.₁O₂.₄₅ and SiGe(001), with two interfaces", "formula": "Ta30Ge44O97Si47", "method": "A stack is periodic, with two abrupt interfaces on SiGe(001), and has no native oxide, interlayer, hydrogen or fixed charge. The insulator has just enough extra anions to take the electrons of the faces' cut bonds. The channel is an unstrained, ordered cell of eight atoms, and not a random alloy. The insulator was melted and quenched between the faces by the learned potential PET-MAD, with every mass set to 25 u, under restraints that keep the channel whole, its back bonds free of anions, the anions apart and the film unpolarised. Then r²SCAN relaxed it for up to about eight steps at one k-point, with the channel's inner planes held, and lined up the two sides by the potentials at their atoms. The insulator's edges are medians over 6 cells of the glass alone, which PET-MAD quenched and r²SCAN relaxed. They are from PBE0 with 1/ε∞ of exact exchange, in one snapshot of PET-MAD's zero-point and 300 K vibrations. The channel's edges are HSE06's at r²SCAN's lattice, with the valence edge raised as spin–orbit coupling raises r²SCAN's. The code is our DFT code, but for the channel's lattice and spin–orbit shift and the glass's ε∞, which are VASP's.", "check_against_measurements": {"summary": "This method failed its check, against internal photoemission from one group on 12 channels and photoemission from seven groups on silicon. Between channels, a change in the insulator's conduction edge over the channel's valence edge was 0.68 eV off (root mean square), where 0.5 was allowed and predicting no change gives 0.70. A change of insulator was 0.69 eV off for electrons, against 0.64, and 0.87 for holes, against 0.92. Without silica, both were about twice as far off as predicting no change. Against internal photoemission, the conduction edges of insulators other than silica lay 0.5 eV too low on silicon, on average, and 0.5 eV too high on germanium. Barriers for holes were 0.7 eV too high on average, and Al₂O₃'s and HfO₂'s on silicon 0.9 to 2.3 eV too high. Nine of the alloy channels weren't compared, SiGe among them. The channel's gap, which the barrier for electrons subtracts, is unchecked, as are the density, the permittivity and the bonds.", "properties": {}}, "caveats": ["The potential feels no long-range field, and it sets where the ions near the interface end up, and so the interface's dipole. Melting eight pairs again in r²SCAN moved their mean barriers by up to 0.7 eV, and the standard errors leave that out.", "A stack has a gap if r²SCAN gives it over 0.3 eV at its one k-point. The others are averaged in, and the mean is unsound if they are the majority.", "By our own rule, a cell is partly crystallised if its cations' strongest Bragg peak is over half a perfect crystal's. Glassy ones have 0.15 to 0.4 of it, and some lie between.", "The hybrid's gaps of these glasses can miss those of real films by about 2 eV either way. Silica's is 9.9 eV against a measured 8.9 (Afanas'ev and Stesmans, 2000)."], "this_stack": {"electron_barrier_ev": 1.417, "hole_barrier_ev": 3.491, "r2scan_gap_at_one_k_point_ev": 0.372}, "mean_of_all_stacks": {"electron_barrier_ev": 1.037, "hole_barrier_ev": 3.871, "percent_with_a_gap": 90.0}, "partly_crystallised": false, "strongest_bragg_peak_of_the_cations": 0.235, "mean_atom_of_the_channel_faces": {"bonds_to_insulator_anions": 2.0, "bonds_to_insulator_cations": 0.0, "bonds_along_the_face": 0.0, "share_with_under_four_bonds": 0.062}, "largest_force_left_ev_angstrom": 0.117, "quench_ps": 13.8, "structure_from_learned_potential": {"lattice_angstrom": [[11.106, 0.0, 0.0], [0.0, 11.106, 0.0], [0.0, 0.0, 32.34]], "sites_fractional": [["Si", 0.9745, 0.9666, 0.4327], ["Ge", 0.2605, 0.2808, 0.4291], ["Si", 0.98, 0.4669, 0.4306], ["Ge", 0.2708, 0.763, 0.4284], ["Si", 0.4762, 0.9774, 0.4306], ["Ge", 0.7728, 0.2608, 0.4208], ["Si", 0.4955, 0.4282, 0.4455], ["Ge", 0.7518, 0.7769, 0.426], ["Si", 0.1191, 0.3794, 0.3838], ["Ge", 0.3784, 0.1284, 0.3891], ["Si", 0.1194, 0.8728, 0.3883], ["Ge", 0.3969, 0.6104, 0.3912], ["Si", 0.619, 0.3812, 0.3863], ["Ge", 0.892, 0.1148, 0.3852], ["Si", 0.6133, 0.8842, 0.3832], ["Ge", 0.8787, 0.6228, 0.3907], ["Si", 0.0058, 0.2475, 0.3425], ["Ge", 0.2445, 0.0036, 0.3456], ["Si", 0.0019, 0.7466, 0.3452], ["Ge", 0.2525, 0.5085, 0.3449], ["Si", 0.5039, 0.2498, 0.344], ["Ge", 0.7483, 0.0039, 0.343], ["Si", 0.4999, 0.7468, 0.3435], ["Ge", 0.7475, 0.5048, 0.3446], ["Si", 0.1223, 0.125, 0.3005], ["Ge", 0.3778, 0.375, 0.3005], ["Si", 0.1223, 0.625, 0.3005], ["Ge", 0.3778, 0.875, 0.3005], ["Si", 0.6223, 0.125, 0.3005], ["Ge", 0.8778, 0.375, 0.3005], ["Si", 0.6223, 0.625, 0.3005], ["Ge", 0.8778, 0.875, 0.3005], ["Si", 0.0027, 0.0, 0.2576], ["Ge", 0.2472, 0.25, 0.2576], ["Si", 0.0027, 0.5, 0.2576], ["Ge", 0.2472, 0.75, 0.2576], ["Si", 0.5027, 0.0, 0.2576], ["Ge", 0.7472, 0.25, 0.2576], ["Si", 0.5027, 0.5, 0.2576], ["Ge", 0.7472, 0.75, 0.2576], ["Si", 0.1223, 0.375, 0.2146], ["Ge", 0.3778, 0.125, 0.2146], ["Si", 0.1223, 0.875, 0.2146], ["Ge", 0.3778, 0.625, 0.2146], ["Si", 0.6223, 0.375, 0.2146], ["Ge", 0.8778, 0.125, 0.2146], ["Si", 0.6223, 0.875, 0.2146], ["Ge", 0.8778, 0.625, 0.2146], ["Si", 0.0027, 0.25, 0.1717], ["Ge", 0.2472, 0.0, 0.1717], ["Si", 0.0027, 0.75, 0.1717], ["Ge", 0.2472, 0.5, 0.1717], ["Si", 0.5027, 0.25, 0.1717], ["Ge", 0.7472, 0.0, 0.1717], ["Si", 0.5027, 0.75, 0.1717], ["Ge", 0.7472, 0.5, 0.1717], ["Si", 0.1223, 0.125, 0.1288], ["Ge", 0.3778, 0.375, 0.1288], ["Si", 0.1223, 0.625, 0.1288], ["Ge", 0.3778, 0.875, 0.1288], ["Si", 0.6223, 0.125, 0.1288], ["Ge", 0.8778, 0.375, 0.1288], ["Si", 0.6223, 0.625, 0.1288], ["Ge", 0.8778, 0.875, 0.1288], ["Si", 0.0014, 0.0065, 0.0861], ["Ge", 0.2517, 0.246, 0.0869], ["Si", 0.0018, 0.5023, 0.0842], ["Ge", 0.2445, 0.7506, 0.0844], ["Si", 0.5025, 0.0011, 0.086], ["Ge", 0.7468, 0.2525, 0.0846], ["Si", 0.4942, 0.5071, 0.0875], ["Ge", 0.7498, 0.7466, 0.085], ["Si", 0.124, 0.3686, 0.0459], ["Ge", 0.393, 0.1361, 0.0429], ["Si", 0.1221, 0.8835, 0.0434], ["Ge", 0.3767, 0.6291, 0.041], ["Si", 0.6118, 0.3828, 0.0468], ["Ge", 0.8881, 0.1382, 0.0414], ["Si", 0.6136, 0.8687, 0.0444], ["Ge", 0.8886, 0.6343, 0.0381], ["Si", 0.0416, 0.2351, 0.9968], ["Ge", 0.2493, 0.0215, 0.0038], ["Si", 0.9797, 0.7989, 0.9969], ["Ge", 0.2641, 0.474, 0.0031], ["Si", 0.4869, 0.2839, 0.9976], ["Ge", 0.7595, 0.9886, 0.0099], ["Si", 0.5126, 0.7348, 0.9965], ["Ge", 0.7177, 0.5286, 0.0069], ["O", 0.5404, 0.5291, 0.4784], ["O", 0.1259, 0.5842, 0.5487], ["O", 0.5181, 0.2958, 0.6454], ["O", 0.4384, 0.3596, 0.809], ["Ta", 0.0748, 0.8839, 0.9017], ["O", 0.6818, 0.6364, 0.5511], ["O", 0.2417, 0.8246, 0.9039], ["O", 0.255, 0.6453, 0.682], ["O", 0.7425, 0.1755, 0.4665], ["O", 0.4562, 0.1537, 0.7485], ["O", 0.3182, 0.9831, 0.9559], ["O", 0.9143, 0.5117, 0.7803], ["Ta", 0.1741, 0.6689, 0.8301], ["O", 0.6073, 0.9354, 0.6099], ["Ta", 0.3809, 0.7119, 0.6483], ["O", 0.6457, 0.0788, 0.5469], ["Si", 0.4737, 0.4105, 0.618], ["O", 0.1785, 0.3169, 0.5231], ["O", 0.1764, 0.0976, 0.5515], ["Ta", 0.5039, 0.206, 0.7998], ["O", 0.5256, 0.9228, 0.7845], ["Ta", 0.0543, 0.4323, 0.5315], ["O", 0.4515, 0.7717, 0.7008], ["O", 0.5193, 0.5738, 0.8398], ["Ta", 0.9965, 0.2057, 0.8896], ["O", 0.7475, 0.9726, 0.8214], ["O", 0.3759, 0.331, 0.7076], ["O", 0.3921, 0.6555, 0.5251], ["O", 0.6585, 0.7446, 0.47], ["O", 0.6004, 0.0942, 0.6858], ["O", 0.5485, 0.8249, 0.5446], ["O", 0.8301, 0.7268, 0.8122], ["O", 0.0334, 0.018, 0.4761], ["O", 0.7216, 0.5387, 0.7058], ["O", 0.3326, 0.7034, 0.8194], ["O", 0.6878, 0.8842, 0.7072], ["O", 0.8659, 0.8771, 0.4465], ["Ta", 0.0765, 0.4614, 0.915], ["O", 0.7949, 0.0719, 0.7327], ["O", 0.5518, 0.236, 0.9566], ["O", 0.9044, 0.8896, 0.8865], ["Ta", 0.5253, 0.2425, 0.7007], ["O", 0.1337, 0.3134, 0.8878], ["O", 0.3968, 0.5486, 0.7478], ["Ta", 0.5637, 0.8225, 0.7401], ["O", 0.6176, 0.6401, 0.984], ["O", 0.7951, 0.8745, 0.5727], ["O", 0.4463, 0.0905, 0.8341], ["O", 0.8616, 0.8795, 0.9892], ["Ta", 0.6836, 0.1671, 0.9236], ["O", 0.5365, 0.037, 0.4703], ["O", 0.8142, 0.462, 0.6239], ["O", 0.6405, 0.3241, 0.7292], ["O", 0.9348, 0.5343, 0.936], ["O", 0.796, 0.0246, 0.6486], ["O", 0.9506, 0.983, 0.7889], ["Ta", 0.795, 0.4549, 0.909], ["Ta", 0.676, 0.7669, 0.5925], ["Ta", 0.564, 0.9482, 0.8454], ["Ta", 0.8897, 0.8739, 0.828], ["Si", 0.3645, 0.875, 0.9259], ["Ta", 0.8432, 0.5763, 0.6665], ["O", 0.1084, 0.5915, 0.879], ["O", 0.4525, 0.9125, 0.8886], ["O", 0.0163, 0.3034, 0.954], ["Si", 0.7263, 0.021, 0.6923], ["O", 0.5911, 0.4473, 0.5925], ["O", 0.737, 0.4348, 0.9637], ["O", 0.263, 0.67, 0.6008], ["Ta", 0.0186, 0.569, 0.7413], ["O", 0.3921, 0.0937, 0.5857], ["O", 0.9182, 0.0605, 0.5619], ["O", 0.7667, 0.2207, 0.598], ["O", 0.0752, 0.4024, 0.5898], ["O", 0.9262, 0.3759, 0.882], ["Ta", 0.7471, 0.373, 0.5772], ["Ta", 0.6019, 0.1817, 0.4991], ["Ta", 0.7854, 0.4254, 0.7481], ["O", 0.3596, 0.8784, 0.6317], ["O", 0.6199, 0.7905, 0.8484], ["Ta", 0.6745, 0.6342, 0.8254], ["O", 0.9392, 0.6782, 0.7071], ["O", 0.0464, 0.7983, 0.9521], ["O", 0.2067, 0.734, 0.4787], ["O", 0.16, 0.4705, 0.7354], ["O", 0.8882, 0.4031, 0.5406], ["O", 0.1905, 0.5045, 0.9557], ["Ta", 0.2957, 0.4791, 0.7015], ["O", 0.4154, 0.2086, 0.5158], ["O", 0.8556, 0.1639, 0.921], ["O", 0.8777, 0.3683, 0.4412], ["O", 0.0977, 0.6789, 0.7793], ["O", 0.6171, 0.6952, 0.7691], ["O", 0.742, 0.5834, 0.8775], ["O", 0.0848, 0.0505, 0.9015], ["O", 0.2315, 0.5022, 0.8202], ["O", 0.763, 0.7056, 0.6375], ["O", 0.3484, 0.4145, 0.4411], ["Ta", 0.3912, 0.5284, 0.8045], ["O", 0.0771, 0.821, 0.8448], ["Ta", 0.2404, 0.7261, 0.5356], ["O", 0.0429, 0.4944, 0.4749], ["O", 0.6693, 0.1816, 0.8036], ["Ta", 0.1416, 0.5398, 0.6155], ["O", 0.9328, 0.1658, 0.8383], ["O", 0.6364, 0.0648, 0.8826], ["O", 0.9238, 0.4483, 0.7058], ["O", 0.5379, 0.2941, 0.4582], ["O", 0.3803, 0.8745, 0.4446], ["Ta", 0.0517, 0.0009, 0.5344], ["Ta", 0.3054, 0.2256, 0.5548], ["O", 0.3212, 0.8724, 0.5489], ["O", 0.3765, 0.3715, 0.9848], ["O", 0.6929, 0.3217, 0.8949], ["Ta", 0.4422, 0.9341, 0.5848], ["O", 0.4394, 0.7814, 0.956], ["O", 0.1991, 0.4308, 0.6546], ["O", 0.6972, 0.4862, 0.7937], ["O", 0.0071, 0.6055, 0.6362], ["O", 0.6899, 0.0489, 0.9665], ["O", 0.4218, 0.5179, 0.6489], ["O", 0.3626, 0.356, 0.5884], ["O", 0.1339, 0.1246, 0.9879], ["O", 0.5226, 0.7119, 0.6158], ["Ta", 0.7581, 0.0401, 0.5895], ["O", 0.8583, 0.2761, 0.7663], ["Ta", 0.8313, 0.121, 0.7884], ["Ta", 0.5638, 0.6751, 0.5114], ["O", 0.6564, 0.3161, 0.5305], ["O", 0.09, 0.8443, 0.5454]]}, "structure_after_r2scan": {"lattice_angstrom": [[11.106, 0.0, 0.0], [0.0, 11.106, 0.0], [0.0, 0.0, 32.34]], "sites_fractional": [["Si", 0.9777, 0.9678, 0.4318], ["Ge", 0.2675, 0.2876, 0.4302], ["Si", 0.9794, 0.4676, 0.4316], ["Ge", 0.2706, 0.7691, 0.4277], ["Si", 0.4795, 0.9794, 0.4293], ["Ge", 0.7766, 0.2588, 0.4218], ["Si", 0.5082, 0.4237, 0.4442], ["Ge", 0.7558, 0.7795, 0.424], ["Si", 0.1179, 0.3789, 0.3852], ["Ge", 0.3796, 0.1326, 0.3894], ["Si", 0.1209, 0.8742, 0.3874], ["Ge", 0.386, 0.6163, 0.3894], ["Si", 0.6243, 0.3759, 0.3857], ["Ge", 0.894, 0.116, 0.3849], ["Si", 0.6156, 0.8845, 0.3829], ["Ge", 0.8802, 0.6234, 0.3913], ["Si", 0.0071, 0.249, 0.3423], ["Ge", 0.2475, 0.0052, 0.3453], ["Si", 0.0021, 0.747, 0.3448], ["Ge", 0.249, 0.504, 0.3444], ["Si", 0.5045, 0.2492, 0.3434], ["Ge", 0.7496, 0.004, 0.3425], ["Si", 0.5015, 0.7469, 0.3433], ["Ge", 0.7496, 0.5045, 0.3445], ["Si", 0.1223, 0.125, 0.3005], ["Ge", 0.3778, 0.375, 0.3005], ["Si", 0.1223, 0.625, 0.3005], ["Ge", 0.3778, 0.875, 0.3005], ["Si", 0.6223, 0.125, 0.3005], ["Ge", 0.8778, 0.375, 0.3005], ["Si", 0.6223, 0.625, 0.3005], ["Ge", 0.8778, 0.875, 0.3005], ["Si", 0.0027, 0.0, 0.2576], ["Ge", 0.2472, 0.25, 0.2576], ["Si", 0.0027, 0.5, 0.2576], ["Ge", 0.2472, 0.75, 0.2576], ["Si", 0.5027, 0.0, 0.2576], ["Ge", 0.7472, 0.25, 0.2576], ["Si", 0.5027, 0.5, 0.2576], ["Ge", 0.7472, 0.75, 0.2576], ["Si", 0.1223, 0.375, 0.2146], ["Ge", 0.3778, 0.125, 0.2146], ["Si", 0.1223, 0.875, 0.2146], ["Ge", 0.3778, 0.625, 0.2146], ["Si", 0.6223, 0.375, 0.2146], ["Ge", 0.8778, 0.125, 0.2146], ["Si", 0.6223, 0.875, 0.2146], ["Ge", 0.8778, 0.625, 0.2146], ["Si", 0.0027, 0.25, 0.1717], ["Ge", 0.2472, 0.0, 0.1717], ["Si", 0.0027, 0.75, 0.1717], ["Ge", 0.2472, 0.5, 0.1717], ["Si", 0.5027, 0.25, 0.1717], ["Ge", 0.7472, 0.0, 0.1717], ["Si", 0.5027, 0.75, 0.1717], ["Ge", 0.7472, 0.5, 0.1717], ["Si", 0.1223, 0.125, 0.1288], ["Ge", 0.3778, 0.375, 0.1288], ["Si", 0.1223, 0.625, 0.1288], ["Ge", 0.3778, 0.875, 0.1288], ["Si", 0.6223, 0.125, 0.1288], ["Ge", 0.8778, 0.375, 0.1288], ["Si", 0.6223, 0.625, 0.1288], ["Ge", 0.8778, 0.875, 0.1288], ["Si", 0.0017, 0.0057, 0.0863], ["Ge", 0.2538, 0.2422, 0.0862], ["Si", 0.002, 0.5005, 0.0841], ["Ge", 0.2454, 0.7488, 0.085], ["Si", 0.5026, 0.9993, 0.0855], ["Ge", 0.7473, 0.2517, 0.085], ["Si", 0.4952, 0.5047, 0.0871], ["Ge", 0.7494, 0.7447, 0.0847], ["Si", 0.1229, 0.3641, 0.0456], ["Ge", 0.3898, 0.1262, 0.0396], ["Si", 0.1194, 0.8775, 0.0439], ["Ge", 0.3735, 0.6249, 0.0405], ["Si", 0.6107, 0.3774, 0.0461], ["Ge", 0.8856, 0.1351, 0.0412], ["Si", 0.6113, 0.8645, 0.0435], ["Ge", 0.8852, 0.628, 0.0369], ["Si", 0.0399, 0.2288, 0.9974], ["Ge", 0.2409, 0.0083, 0.0012], ["Si", 0.9782, 0.7926, 0.998], ["Ge", 0.2636, 0.4668, 0.0032], ["Si", 0.4856, 0.2784, 0.9973], ["Ge", 0.761, 0.9814, 0.0109], ["Si", 0.5085, 0.7296, 0.996], ["Ge", 0.7133, 0.5236, 0.0059], ["O", 0.5557, 0.525, 0.4765], ["O", 0.143, 0.591, 0.5483], ["O", 0.5322, 0.2868, 0.6428], ["O", 0.4434, 0.3575, 0.8063], ["Ta", 0.0683, 0.8729, 0.9025], ["O", 0.6949, 0.63, 0.549], ["O", 0.2369, 0.7892, 0.8964], ["O", 0.2619, 0.6302, 0.6715], ["O", 0.7432, 0.1708, 0.4669], ["O", 0.4816, 0.152, 0.7484], ["O", 0.2808, 0.9519, 0.9501], ["O", 0.9309, 0.5036, 0.78], ["Ta", 0.1874, 0.6723, 0.8358], ["O", 0.622, 0.9205, 0.6119], ["Ta", 0.4014, 0.713, 0.6447], ["O", 0.6221, 0.0632, 0.5528], ["Si", 0.4908, 0.4042, 0.6164], ["O", 0.1922, 0.3255, 0.5202], ["O", 0.1753, 0.1078, 0.5506], ["Ta", 0.518, 0.2069, 0.8003], ["O", 0.5215, 0.9106, 0.7847], ["Ta", 0.0702, 0.438, 0.5321], ["O", 0.4429, 0.7696, 0.7005], ["O", 0.5291, 0.5624, 0.8374], ["Ta", 0.9958, 0.1957, 0.8903], ["O", 0.748, 0.969, 0.8205], ["O", 0.3944, 0.3252, 0.7064], ["O", 0.4022, 0.6622, 0.5194], ["O", 0.6634, 0.7479, 0.4687], ["O", 0.6066, 0.0829, 0.6823], ["O", 0.563, 0.8146, 0.5463], ["O", 0.8318, 0.7218, 0.8085], ["O", 0.0363, 0.0167, 0.4758], ["O", 0.7443, 0.5383, 0.7048], ["O", 0.3452, 0.7002, 0.8193], ["O", 0.6864, 0.8733, 0.7073], ["O", 0.8675, 0.88, 0.4453], ["Ta", 0.074, 0.4513, 0.9152], ["O", 0.7939, 0.0629, 0.7325], ["O", 0.5489, 0.2277, 0.9561], ["O", 0.9022, 0.8764, 0.8871], ["Ta", 0.5438, 0.2358, 0.6986], ["O", 0.1326, 0.3025, 0.8882], ["O", 0.4009, 0.5484, 0.7456], ["Ta", 0.5595, 0.8139, 0.7397], ["O", 0.615, 0.6369, 0.9832], ["O", 0.8044, 0.8693, 0.5714], ["O", 0.459, 0.0884, 0.833], ["O", 0.8645, 0.8774, 0.9878], ["Ta", 0.6804, 0.1555, 0.9237], ["O", 0.5425, 0.0299, 0.4706], ["O", 0.834, 0.449, 0.6255], ["O", 0.6666, 0.3179, 0.7227], ["O", 0.9308, 0.5223, 0.9359], ["O", 0.8064, 0.0099, 0.6492], ["O", 0.9525, 0.9746, 0.7885], ["Ta", 0.7918, 0.4445, 0.9079], ["Ta", 0.6912, 0.7556, 0.5918], ["Ta", 0.56, 0.9347, 0.8458], ["Ta", 0.8876, 0.8676, 0.8273], ["Si", 0.3511, 0.8511, 0.9224], ["Ta", 0.8677, 0.5708, 0.6657], ["O", 0.1054, 0.5807, 0.8788], ["O", 0.439, 0.8982, 0.8858], ["O", 0.0131, 0.2945, 0.954], ["Si", 0.7295, 0.0079, 0.6921], ["O", 0.6112, 0.4427, 0.5923], ["O", 0.7275, 0.4311, 0.9617], ["O", 0.2893, 0.6746, 0.5965], ["Ta", 0.0404, 0.5684, 0.7438], ["O", 0.3907, 0.1002, 0.5874], ["O", 0.9184, 0.0552, 0.5614], ["O", 0.7751, 0.2083, 0.5997], ["O", 0.1044, 0.4056, 0.5888], ["O", 0.9247, 0.3649, 0.882], ["Ta", 0.7649, 0.3626, 0.5786], ["Ta", 0.6028, 0.1756, 0.4998], ["Ta", 0.8084, 0.4183, 0.7452], ["O", 0.3956, 0.8736, 0.6246], ["O", 0.6256, 0.7817, 0.8471], ["Ta", 0.6819, 0.622, 0.8222], ["O", 0.9639, 0.6718, 0.7069], ["O", 0.0472, 0.7858, 0.9531], ["O", 0.2092, 0.7424, 0.4784], ["O", 0.1766, 0.4686, 0.7344], ["O", 0.9042, 0.397, 0.5432], ["O", 0.1875, 0.4957, 0.9556], ["Ta", 0.3105, 0.4694, 0.6981], ["O", 0.4177, 0.1982, 0.5155], ["O", 0.8529, 0.1542, 0.9208], ["O", 0.8744, 0.3716, 0.4427], ["O", 0.1133, 0.6752, 0.7834], ["O", 0.6146, 0.6846, 0.7673], ["O", 0.7478, 0.5728, 0.8744], ["O", 0.0803, 0.0391, 0.9017], ["O", 0.2411, 0.5035, 0.8229], ["O", 0.7919, 0.6973, 0.6344], ["O", 0.3608, 0.4228, 0.4381], ["Ta", 0.3956, 0.5271, 0.8026], ["O", 0.0718, 0.8165, 0.8446], ["Ta", 0.2534, 0.736, 0.5344], ["O", 0.0443, 0.499, 0.4752], ["O", 0.6846, 0.1886, 0.8045], ["Ta", 0.17, 0.5437, 0.6168], ["O", 0.9363, 0.1555, 0.8383], ["O", 0.6339, 0.0433, 0.8849], ["O", 0.9457, 0.4432, 0.7055], ["O", 0.5402, 0.2902, 0.4615], ["O", 0.3804, 0.8792, 0.4428], ["Ta", 0.0563, 0.0037, 0.5342], ["Ta", 0.3109, 0.2275, 0.5548], ["O", 0.3429, 0.8828, 0.5449], ["O", 0.3767, 0.367, 0.9838], ["O", 0.6919, 0.3088, 0.8937], ["Ta", 0.4684, 0.9504, 0.5779], ["O", 0.4325, 0.7708, 0.9546], ["O", 0.2098, 0.4156, 0.6543], ["O", 0.7128, 0.4787, 0.7903], ["O", 0.0289, 0.6027, 0.6339], ["O", 0.6906, 0.0447, 0.9677], ["O", 0.4362, 0.5077, 0.6478], ["O", 0.38, 0.3599, 0.5855], ["O", 0.1306, 0.1183, 0.9871], ["O", 0.5528, 0.6905, 0.6219], ["Ta", 0.7619, 0.0298, 0.5916], ["O", 0.8768, 0.2658, 0.7636], ["Ta", 0.8385, 0.1159, 0.7874], ["Ta", 0.5755, 0.6705, 0.5094], ["O", 0.6702, 0.2981, 0.5333], ["O", 0.1071, 0.851, 0.5467]]}, "definitions": "The barrier for holes is the channel's valence edge less the insulator's, and that for electrons is the insulator's conduction edge less the channel's. By our own rule, the glass's valence edge passes over one filled level for every 20 anions, which in oxides usually puts it 0.2 to 0.7 eV under the highest, and with nitrogen can put it further. Its conduction edge passes over up to as many empty levels that are spread over fewer than ten atoms.", "run_times": ["r²SCAN and HSE06 on the channel's crystal in our DFT code (8 atoms): 40 s on 16 vCPUs (AMD EPYC).", "melt, quench and vibrations of the glass with PET-MAD, 6 runs (100 atoms): 1,555 to 1,980 s each on 4 vCPUs (AMD EPYC).", "r²SCAN relaxation of the glass in our DFT code, 6 runs (100 atoms): 198 to 371 s each on 16 vCPUs (AMD EPYC, Intel Xeon).", "levels of the glass in our DFT code, once with HSE06 and twice with dielectric-dependent PBE0, 6 runs (100 atoms): 230 to 503 s each on 16 vCPUs (AMD EPYC, Intel Xeon).", "melt and quench of the insulator on the channel with PET-MAD, 10 runs (218 atoms): 597 to 1,626 s each on 16 vCPUs (AMD EPYC, Intel Xeon).", "r²SCAN relaxation of the stack in our DFT code, 10 runs (218 atoms): 167 to 745 s each on 16 vCPUs (AMD EPYC, Intel Xeon)."]}